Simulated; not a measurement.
{"formula": "OsSb2", "space_group": "Pnnm", "property": "relaxed structure and ground state", "method": {"name": "PBE", "program": "VASP 6.6.1", "in_general": "The crystal is relaxed with density functional theory in VASP, a plane-wave PAW code, using PBE, a GGA functional, with spin. DFT starts from a learned potential's guess (PET-MAD or PET-OMat) where that lies near the starting structure, and from the starting structure too where the guess goes far. A few collinear magnetic orders are tried wherever a moment survives, and the relaxation keeps the starting symmetry unless such an order lowers it. All this is at 0 K, for perfectly ordered crystals, without zero-point energy, spin–orbit coupling, a Hubbard U or long-range dispersion forces. VASP gives the energies, forces and stresses, and our own optimiser moves the atoms and the cell, with the stress corrected for the finite cutoff."}, "structure": {"cell": {"a": 6.017, "b": 6.763, "c": 3.256}, "sites": [["Os", "2a", 0, 0, 0], ["Sb", "4g", 0.1817, 0.3581, 0]], "relaxed_in": "PBE", "starting_structure": "a measured one from the Crystallography Open Database", "before_relaxation": {"space_group": "Pnnm", "cell": {"a": 5.938, "b": 6.696, "c": 3.204}, "sites": [["Os", "2a", 0, 0, 0], ["Sb", "4g", 0.1804, 0.3589, 0]]}}, "values": {"volume_Å3_per_atom": 22.08, "density_g_per_cm3": 10.87, "formation_energy_eV_per_atom": 0.016, "band_gap_eV": 0.35, "least_direct_gap_eV": 0.76, "magnetic_order": "none"}, "measured": ["Measured at 298 K: a = 5.938 Å, b = 6.696 Å and c = 3.204 Å (Bugaris et al., Inorganic Chemistry, 2014; COD 4340967). The relaxed volume is 4.0% larger. In the measured cell, the relaxed fractional coordinates put every atom within 0.01 Å of its measured place."], "notes_on_the_results": {"notes": ["Relaxed OsSb₂: space group Pnnm, 6 atoms in the primitive cell, 22.08 Å³ per atom, 10.87 g/cm³", "Neighbours: Os has 6 Sb (2 at 2.66 and 4 at 2.69 Å) and 2 Os at 3.26 Å. Sb has 3 Os (1 at 2.66 and 2 at 2.69 Å) and 1 Sb at 2.91 Å.", "Formation energy: 0.016 eV per atom, from hcp Os (space group P6_3/mmc) and rhombohedral Sb (space group R-3m).", "Magnetism: no moments survive from a start with parallel spins.", "Band gap (PBE): 0.35 eV, indirect, from the zone-boundary point k = (0.5, 0.5, 0.5) to a point near k = (0, 0, 0.26). The least direct gap is 0.76 eV, at a point near k = (0, 0.25, 0.26). Here k is in the reciprocal axes of the conventional cell."]}, "run_times": {"this_calculation": ["VASP, PBE single point, 3 runs (6 atoms): from 22 s (32 k-points, spin-polarised, light settings) to 31 s (160 k-points) on 16 vCPUs (AMD EPYC), summing to 84 s.", "The learned potential PET-OMat, finite-difference Hessian to precondition DFT's relaxation (6 atoms): 10 s on 4 vCPUs (AMD EPYC).", "VASP, PBE relaxation (6 atoms, 72 k-points, 3 steps): 1.8 min on 16 vCPUs (AMD EPYC).", "VASP, PBE single point with band energies (6 atoms, 160 k-points, bands at 224 k-points): 1.9 min on 16 vCPUs (AMD EPYC).", "Together these used 83 vCPU-minutes."]}}